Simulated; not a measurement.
{"formula": "Ca4MgZnGa2", "space_group": "R-3m", "property": "Bader charges", "method": {"name": "r²SCAN, with Bader's analysis of the density", "program": "our DFT code", "known_error": "In our tests on over 100 crystals, our DFT code's and VASP's mean charges of an element differed by 0.01 e in the median, and by about 0.3 e at most, in perchlorates, where our DFT code's match a calculation with all the electrons."}, "notes": ["A Bader charge is not an oxidation state: in a salt it's usually smaller, and in an alloy it also counts how the atoms share the space.", "Our own script averages the atoms' charges, and gives any maximum of the density on a bond between two like atoms of a non-metal or metalloid to those atoms.", "Electrons between the atoms, as in an electride, count as an atom's unless the density has a maximum there."], "values": {"mean_charges_e": {"Ca": 1.28, "Mg": 0.07, "Zn": -1.17, "Ga": -2.0}, "mean_basin_volumes_Å3": {"Ca": 15.6, "Mg": 24.1, "Zn": 32.7, "Ga": 42.2}}, "structure": {"cell": {"a": 5.243, "c": 25.686}, "sites": [["Ca", "6c", 0, 0, 0.1296], ["Ca", "6c", 0, 0, 0.3803], ["Mg", "3a", 0, 0, 0], ["Zn", "3b", 0, 0, 0.5], ["Ga", "6c", 0, 0, 0.2557]], "relaxed_in": "r²SCAN", "starting_structure": "a calculated one from the Alexandria database"}, "ground_state": {"method": "r²SCAN", "program": "our DFT code", "energy_above_hull_meV_per_atom": 33, "magnetic_order": "none"}, "run_times": {"this_property": ["Our DFT code, r²SCAN single point with Bader charges (8 atoms, 500 k-points): 16 s on 4 vCPUs (AMD EPYC)."]}}